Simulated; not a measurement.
{"formula": "ZrNi4Sn", "space_group": "F-43m", "property": "surface energy and work function", "of": {"face": "(1 1 1)", "terminations": ["Sn, with Ni at 0.50 Å beneath it as cut", "3 Ni, with Zr at 1.49 Å beneath it as cut"]}, "method": {"name": "r²SCAN on a slab", "program": "dft", "known_error": "In our r²SCAN tests on four faces of Fe and Ni, work functions were 0.25 to 1.0 eV too low, and Fe's mean surface energy matched measurement; other magnets' are untested."}, "notes": ["The slab was started in the crystal's magnetic order, and no other was tried at the face.", "The surface stress is rough: in our test on one face of a metal, it went from 0.8 to 1.9 N/m with the mesh and the thickness.", "The cut breaks 29.4 Ni–Sn (2.85 Å), 14.7 Ni–Ni (2.43 Å), 14.7 Zr–Ni (2.85 Å) and 4.9 Zr–Sn (2.97 Å) bonds per nm², for the two new faces together.", "The slab's two sides differ, so its energy and stress are their means, and any pair of numbers is in the order of the terminations.", "The slab is bare and stoichiometric. A learned potential (PET-OMat) chose its cut and starting positions, from which r²SCAN relaxed it, with its middle held. A reconstruction may have been missed, and no other thickness was tried.", "The values leave out spin–orbit coupling."], "caution": "The crystal's structure or ground state is in some doubt; see the notes after the results.", "values": {"mean_surface_energy_J_per_m2": 1.65, "work_function_eV": [4.64, 4.78], "mean_tensile_surface_stress_averaged_over_directions_N_per_m": 1.9, "outer_atoms_move_out_from_slab_middle_A": [{"Sn": -0.01}, {"Ni": -0.14}]}, "structure": {"cell": {"a": 6.87}, "sites": [["Zr", "4a", 0, 0, 0], ["Ni", "16e", 0.6252, 0.6252, 0.6252], ["Sn", "4c", 0.25, 0.25, 0.25]], "relaxed_in": "r²SCAN", "starting_structure": "a calculated one from the Materials Project", "slab": {"atoms": 18, "thickness_A": 11.9, "surface_cell": {"a": 4.86, "b": 4.86, "gamma": 120.0}}}, "ground_state": {"method": "r²SCAN", "program": "dft", "energy_above_hull_meV_per_atom": 29, "magnetic_order": "ferromagnetic"}, "notes_on_the_results": {"notes": ["The remaining notes are on the crystal's structure and ground state.", "DFT often gives a metal weak moments that the real one lacks, so this one's may not be real."]}, "run_times": {"this_property": ["The learned potential PET-OMat, first guess at the structure, which DFT may not use (6 atoms): 10 s on 4 vCPUs (Intel Xeon).", "The learned potential PET-OMat, screening and relaxations of candidate slabs, 3 runs (at most 96 atoms): from 39 s (1 face) to 2.2 min (7 faces) on 16 vCPUs (AMD EPYC), summing to 3.5 min.", "r²SCAN relaxation in a fixed cell, 4 runs (spin-polarised, cell with vacuum): from 26 s (18 atoms, 64 k-points, 4 steps) to 2.3 min (30 atoms, 48 k-points, 5 steps) on 16 vCPUs (AMD EPYC), summing to 6.8 min.", "r²SCAN single point, 5 runs (spin-polarised): from 37 s (18 atoms, 144 k-points, cell with vacuum) to 2.7 min (30 atoms, 96 k-points, cell with vacuum) on 16 vCPUs (AMD EPYC), summing to 9.1 min.", "r²SCAN single point, 2 runs (6 atoms, spin-polarised): 3.3 min (2,448 k-points) and 5.7 min (2,592 k-points) on 4 vCPUs (AMD EPYC).", "Together these used 5.8 vCPU-hours.", "These runs were for 4 cuts of its faces together."]}}